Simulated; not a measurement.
{"formula": "Cs3PdS2", "space_group": "R-3c", "property": "relaxed structure and formation energy", "method": {"name": "r²SCAN+rVV10", "program": "dft"}, "notes": ["A learned potential took the relaxation's first steps, and DFT finished it. No distortion of lower symmetry was looked for, except any that an order of spins or orbitals brings, so the crystal may be unstable against one.", "The hull is built from a list of measured and predicted phases of these elements, in the same method. Most of those were relaxed by a learned potential and then loosely by DFT, which in a few left the potential's cell as it was.", "In our tests the cohesive energies of 22 transition metals missed by 0.4 eV per atom on average, and a compound carries its elements' errors in proportion.", "The formation energy is relative to bcc Cs, fcc Pd (ferromagnetic in r²SCAN+rVV10, unlike the real metal; the moments lower that metal by about 10 meV per Pd atom) and orthorhombic S₈.", "Our list of phases has no other structure of this formula, so none was compared.", "r²SCAN+rVV10 can choose the wrong magnetic order, or give one to a crystal that really has none."], "caution": "Some of these results are doubtful; see the notes after them.", "values": {"formation_energy_eV_per_atom": -0.96, "energy_above_hull_meV_per_atom": 135, "cohesive_energy_eV_per_atom": 3.12, "band_gap_eV": 0.11, "gap_is_direct": false, "least_direct_gap_eV": 0.14, "density_g_per_cm3": 4.06, "volume_Å3_per_atom": 38.8, "magnetic_order": "ferromagnetic", "kind_of_order_is_decided_in_this_method": false, "net_moment_μB_per_formula_unit": 1.0, "dimensions_of_bonding": 3, "is_polar": false, "nearest_neighbours_Å": {"Pd–S": 2.26, "Cs–S": 3.47}, "neighbours": {"Cs": "4 S (2 at 3.47 and 2 at 3.52 Å) [CsS₄, with angles of 82, 108 and 126°]", "Pd": "2 S at 2.26 Å (180° apart)", "S": "1 Pd at 2.26 Å and 6 Cs (3 at 3.47 and 3 at 3.52 Å)"}, "shortest_distances_of_other_pairs_Å": {"Cs–Pd": 3.72}, "lowest_mixture_of_other_formulas": [{"formula": "Cs2S", "space_group": "Pnma", "share_of_atoms": 0.5, "formation_energy_eV_per_atom": -1.279, "structure_is_from": "the Materials Project"}, {"formula": "Cs2PdS2", "space_group": "Immm", "share_of_atoms": 0.417, "formation_energy_eV_per_atom": -1.091, "structure_is_by_analogy": true}, {"formula": "Pd", "share_of_atoms": 0.083}], "energy_above_that_mixture_meV_per_atom": 135}, "structure": {"cell": {"a": 9.392, "c": 18.284}, "sites": [["Cs", "18e", 0.2834, 0, 0.25], ["Pd", "6b", 0, 0, 0], ["S", "12c", 0, 0, 0.1237]], "relaxed_in": "r²SCAN+rVV10", "before_relaxation": {"source": "a calculated one from the Alexandria database", "space_group": "R-3c", "cell": {"a": 9.584, "c": 18.622}, "sites": [["Cs", "18e", 0.2856, 0, 0.25], ["Pd", "6b", 0, 0, 0], ["S", "12c", 0, 0, 0.1226]]}}, "notes_on_the_results": {"notes": ["Opposed spins lay about as low or lower in the rougher runs, and that order may not have been relaxed in the structure by which parallel spins then gained, so the kind of order isn't decided.", "A distortion to a lower symmetry strains the crystal by up to 1.0% and shifts atoms by up to 0.04 Å, which is averaged out in the structure that is given.", "The band gap is indirect, from a point near k = (0.38, 0.38, 0) to a point near k = (0, 0.63, 0.34). At their nearest, the two edges' k-points lie 0.30 Å⁻¹ apart. Both edges of the gap belong to the minority spin. The least direct gap within one spin lies at a point near k = (0, 0.6, 0.34). Here k is in the reciprocal axes of the conventional cell.", "Calculated moments can open a gap as narrow as this crystal's in one that is really a metal, as r²SCAN's do in TaSe₂, though a real gap may also be wider."], "on_the_method": {"known_error": "On compounds with a large volume per atom in our tests, it missed measured formation enthalpies by 0.06 eV per atom and volumes by 1.7% on average. Its competing phases and elements may have used any of our builds. Put on one zero, their energies agreed within 0.13 meV per atom in nine of ten, but about one magnetic run in fifty ended in another state."}}, "run_times": {"relaxation_and_ground_state": ["The learned potential PET-MAD, first guess at the structure, which DFT may not use (12 atoms): 13 s on 4 vCPUs (AMD EPYC).", "r²SCAN+rVV10 single point, 2 runs (12 atoms): 16 s (80 k-points, light settings) and 24 s (3×3×3 k-mesh, spin-polarised) on 4 vCPUs (Intel Xeon).", "r²SCAN+rVV10 single point, 10 runs (spin-polarised): from 10 s (12 atoms, 80 k-points, light settings) to 65 s (24 atoms, 48 k-points, light settings) on 16 vCPUs (Intel Xeon), summing to 5.5 min.", "r²SCAN+rVV10 relaxation, 6 runs (spin-polarised): from 21 s (12 atoms, 80 k-points, 5 steps) to 6.5 min (24 atoms, 108 k-points, 3 steps) on 16 vCPUs (Intel Xeon), summing to 15 min.", "r²SCAN+rVV10 single point with band energies, 2 runs (12 atoms, 80 k-points, spin-polarised): 24 s (bands at 20 k-points) and 61 s (bands at 107 k-points) on 16 vCPUs (Intel Xeon).", "Together these used 5.8 vCPU-hours."]}}